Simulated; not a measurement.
{"formula": "RbLaSe4", "space_group": "P4/nbm", "property": "Bader charges", "method": {"name": "r²SCAN+rVV10, with Bader's analysis of the density", "program": "our DFT code", "known_error": "In our tests on over 100 crystals, our DFT code's and VASP's mean charges of an element differed by 0.01 e in the median, and by about 0.3 e at most, in perchlorates, where our DFT code's match a calculation with all the electrons."}, "notes": ["A Bader charge is not an oxidation state: in a salt it's usually smaller, and in an alloy it also counts how the atoms share the space.", "Our own script averages the atoms' charges, and gives any maximum of the density on a bond between two like atoms of a non-metal or metalloid to those atoms.", "The remaining notes are on the crystal's structure and ground state.", "The gap in r²SCAN+rVV10 is typically 20 to 30% too narrow, by our tests."], "structure": {"origin_choice": 2, "cell": {"a": 6.439, "c": 8.632}, "sites": [["Rb", "2a", 0.25, 0.25, 0], ["La", "2b", 0.25, 0.25, 0.5], ["Se", "8m", 0.1185, 0.8815, 0.2887]], "relaxed_in": "r²SCAN+rVV10", "starting_structure": "a calculated one from the Open Quantum Materials Database"}, "values": {"mean_charges_e": {"Rb": 0.81, "La": 1.81, "Se": -0.66}, "mean_basin_volumes_Å3": {"Rb": 28.9, "La": 21.4, "Se": 32.2}}, "ground_state": {"method": "r²SCAN+rVV10", "program": "our DFT code", "energy_above_hull_meV_per_atom": 7, "magnetic_order": "none"}, "run_times": {"this_property": ["Our DFT code, r²SCAN+rVV10 single point with Bader charges (12 atoms, 96 k-points): 30 s on 4 vCPUs (Intel Xeon)."]}}